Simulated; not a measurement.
{"formula": "Ba2YbCu4O8", "space_group": "Cmmm", "property": "orbital make-up of the electronic states", "method": {"name": "r²SCAN, with Löwdin's projections of the states", "program": "our DFT code", "known_error": "In our tests on 61 crystals, our DFT code and VASP agreed within 0.05 eV on a centre and 1 point on a share nine times in ten, but another choice of orbitals often changes a share by 10 to 60% of itself, and typically moves a centre by 0.1 eV, or by 0.3 for an early metal's d and 0.7 for a metal's p."}, "notes": ["Our DFT code projects the states on free atoms' orbitals, made orthogonal by Löwdin's method, and our own script averages over energy, so counts and shares are approximate.", "A shell's centre is the mean energy of the middle 80% of its filled states, over all its element's atoms, and its marks are the means around their 10% and 90% points. Its count includes its share of the bonds, so a formally empty shell has one too.", "What a shell has below the lowest energy that is counted, as in the 2s bands of N, O and F, is left out, so its count can be short.", "Energies are from the Fermi level, and states are counted down to −12 eV, or −17 for Ba 5p. A shell may have gaps between its marks, so its centre is a mean and needn't be a level. Weight in a distant band can pull a mark far out, and the centre too.", "Densities of states are of both spins, and are converged to about 5%, except beside narrow peaks and in dips. Those at the Fermi level are averaged over about 0.1 eV, so beside a steep edge they take in its tail.", "The rest of the states lies in shells that aren't named, such as most elements' outer s, or in no orbital, as between the atoms. Most metals' empty p shells aren't projected on, so their neighbours' counts and shares take in part of that weight.", "The empty d shell of Ba is projected on for the shares, and not for the counts.", "The d shells of Ba and Yb are wide enough to take in part of the neighbours' states, so their weight in the filled states and at the Fermi level can be too high.", "These states are calculated without spin–orbit coupling, which would split Ba 5p and Yb 4f.", "The remaining notes are on the crystal's structure and ground state.", "r²SCAN binds trivalent Yb too weakly, by about 0.6 eV for each Yb atom beyond its usual error, and divalent YbCl₂ by 0.4, in our tests against measurement. It also puts Yb's filled 4f levels too high, which narrows the gap of a compound of divalent Yb or closes it.", "r²SCAN can give a metal moments that are too large, or that the real one lacks, and can choose the wrong order."], "caution": "The crystal's structure or ground state is in some doubt; see the notes after the results.", "structure": {"cell": {"a": 3.843, "b": 27.066, "c": 3.841}, "sites": [["Ba", "4i", 0, 0.1344, 0], ["Yb", "2a", 0, 0, 0], ["Cu", "4j", 0, 0.2873, 0.5], ["Cu", "4j", 0, 0.4404, 0.5], ["O", "4i", 0, 0.4482, 0], ["O", "4j", 0, 0.0515, 0.5], ["O", "4j", 0, 0.2182, 0.5], ["O", "4j", 0, 0.3545, 0.5]], "relaxed_in": "r²SCAN", "starting_structure": "a calculated one from the Materials Project"}, "values": {"filled_shells": {"Ba 5p": {"electrons_per_atom": 5.9, "centre_eV": -11.36, "lower_mark_eV": -11.7, "upper_mark_eV": -10.0}, "Yb 5d": {"electrons_per_atom": 1.2, "centre_eV": -4.02, "lower_mark_eV": -6.6, "upper_mark_eV": -1.7}, "Yb 4f": {"electrons_per_atom": 13.1, "centre_eV": -1.88, "lower_mark_eV": -2.8, "upper_mark_eV": -0.9}, "Cu 3d": {"electrons_per_atom": 9.2, "centre_eV": -2.85, "lower_mark_eV": -5.2, "upper_mark_eV": -1.1}, "O 2p": {"electrons_per_atom": 5.1, "centre_eV": -3.2, "lower_mark_eV": -5.9, "upper_mark_eV": -1.0}}, "states_at_the_fermi_level_per_eV_per_atom": 0.16, "mean_states_per_eV_per_atom_in_ranges_from_the_fermi_level": {"−1.5 to 0 eV": 0.91, "−0.3 to 0 eV": 0.22, "0 to 0.3 eV": null, "0 to 1.5 eV": 0.22}, "shares_at_the_fermi_level_percent": {"O 2p": 45, "Cu 3d": 42, "Yb 4f": 4, "Ba 5d": 1, "the rest": 8}, "states_at_the_fermi_level_per_eV_per_atom_of_its_element": {"Ba 5d": 0.012, "Yb 5d": 0.006, "Yb 4f": 0.084, "Cu 3d": 0.25, "O 2p": 0.13}}, "ground_state": {"method": "r²SCAN", "program": "our DFT code", "energy_above_hull_meV_per_atom": 0, "magnetic_order": "antiferromagnetic", "kind_of_order_is_decided_in_this_method": false}, "notes_on_the_results": {"notes": ["No value is given for the mean density of states from 0 to 0.3 eV, since the k-mesh may be too coarse for it.", "Within 1.5 eV of the Fermi level the density of states, per eV and atom and averaged over about 0.1 eV, is highest (1.67) at −0.85 eV. Within 1.5 eV of the Fermi level it is lowest (0.12) at +0.10 eV.", "The remaining notes are on the crystal's structure and ground state.", "With an open 4f shell on Yb, the crystal may really have a gap: in our tests r²SCAN left none in NaYbS₂, to which HSE06 gave 2.2 eV."]}, "run_times": {"this_property": ["Our DFT code, r²SCAN single point with density of states, 4 runs (30 atoms, 720-point k-mesh for the density of states, spin-polarised): from 8.9 min (147 k-points) to 21 min (400 k-points) on 16 vCPUs (AMD EPYC), summing to 60 min.", "Of these, the runs added for the analysis of the shells (methods run: r²SCAN) used 8.0 vCPU-hours.", "Of these, the runs added for the analysis of the Fermi level (methods run: r²SCAN) used 7.9 vCPU-hours.", "A calculation may also rest on runs that weren't added for it."]}}